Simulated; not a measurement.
{"formula": "Pu2Zn17", "space_group": "R-3m", "property": "magnetic ground state among collinear orders", "method": {"name": "r²SCAN", "program": "dft", "known_error": "On compounds of Ce, Yb and the actinides in our tests, it told rightly whether a magnet has a net moment or is an antiferromagnet in 29 of 41, and gave moments to 30 of 43 that have no magnetic order."}, "notes": ["The moments are spins alone, and a site's is that within a sphere whose radius is about 0.4 of its atom's shortest bond.", "The values with spin–orbit coupling rest on a further run, with no atom moved and the spins started along c. All the others leave it out. A small change in an actinide's spin doesn't show that the coupling matters little.", "A partly filled 5f shell has several states in r²SCAN, and a calculation can end in one that is up to 0.1 eV per atom above the lowest, with another gap and another ranking of the magnetic orders. In our tests, r²SCAN's volumes for metals with moments on plutonium ran from 6% too small to 10% too large.", "The moments on plutonium are the spins alone, without the orbital moment, which opposes the spin and is usually as large or larger. The real moments on plutonium, and their order, may be quite different, and in many such metals they vanish. With five 5f electrons plutonium's real moment is about 1 μB at most, and with six it is zero, so a larger spin here doesn't mean a larger real moment.", "The fillings of the 5f orbitals in these states weren't compared, so some of the difference between them may not be a coupling of the spins.", "DFT can miss strong correlation in the 5f bands of plutonium, so the real states at the Fermi level may be quite different.", "r²SCAN can give a metal moments that are too large, or that the real one lacks, and can choose the wrong order."], "caution": "Some of these results are doubtful; see the notes after them.", "values": {"magnetic_order": "antiferromagnetic", "kind_of_order_is_decided_in_this_method": true, "net_moment_μB_per_formula_unit": 0.0, "site_moments_μB": {"Pu": [5.03, -5.03]}, "with_spin_orbit": {"sizes_of_spin_moments_μB": {"Pu": 4.78}}, "without_it_on_the_same_k_points": {"sizes_of_spin_moments_μB": {"Pu": 5.03}}, "list_of_orders_from_another_structure_or_filling": [{"order": "the ground state's order (spins opposed in all of the Pu–Pu pairs at 4.26 Å and 2/3 at 5.14 Å)", "energy_meV_per_magnetic_atom": -68}, {"order": "spins opposed in all of the Pu–Pu pairs at 4.26 Å and 1/3 at 5.14 Å", "energy_meV_per_magnetic_atom": -66}, {"order": "spins opposed in none of the Pu–Pu pairs at 4.26 Å and 2/3 at 5.14 Å", "energy_meV_per_magnetic_atom": -56}, {"order": "spins opposed in none of the Pu–Pu pairs at 4.26 Å and 1/3 at 5.14 Å", "energy_meV_per_magnetic_atom": -51}, {"order": "parallel spins", "energy_meV_per_magnetic_atom": 0}]}, "structure": {"cell": {"a": 8.901, "c": 13.045}, "sites": [["Pu", "6c", 0, 0, 0.337], ["Zn", "6c", 0, 0, 0.0998], ["Zn", "9d", 0.5, 0, 0.5], ["Zn", "18f", 0.2941, 0, 0], ["Zn", "18h", 0.1632, 0.8368, 0.4865]], "relaxed_in": "r²SCAN", "starting_structure": "a calculated one from the Materials Project"}, "ground_state": {"method": "r²SCAN", "program": "dft", "energy_above_hull_meV_per_atom": 0}, "notes_on_the_results": {"notes": ["By their coarse meshes of k-points, the list's energies can be several meV off.", "The runs in the list of orders had another structure, spin state or filling of the orbitals than the ground state, so their energies don't measure the coupling of its spins.", "Spins are opposed in all of the Pu–Pu pairs at 4.25 Å and in 2/3 at 5.14 Å. The spins form alternating (011) layers, 2.2 Å apart.", "This is the lowest state found from nine collinear starts. The list's distances and energies, per Pu, are from rougher runs with fewer k-points, on the structure to which parallel spins first relaxed. With the two compared states relaxed and with the full k-points, this state lies 42 meV per Pu below parallel spins. The list leaves out further states, from −44 up.", "Parallel spins gain 20 meV per Pu by a distortion that changes the crystal's symmetry, to which an opposed order led, and the comparison allows for that. Much of that gain may come from another filling of the f orbitals, and not from the atoms' moves."]}}